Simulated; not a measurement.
{"formula": "K5AuSb2", "space_group": "R-3m", "property": "electric field gradients and quadrupole couplings", "method": {"name": "r²SCAN+rVV10", "program": "dft", "known_error": "These runs use's own PAW data, which differ from the ground state's."}, "notes": ["The gradients are for atoms at rest. Vzz is the tensor's principal value of largest size. A coupling is the size of eQVzz/h, for the isotope's tabulated quadrupole moment Q (Stone, IAEA, INDC(NDS)-0833, 2021). A site's number counts its element's sites in the structure's order.", "Spin–orbit coupling is left out, which can move the gradients at and beside Au and Sb. In our tests it moved some heavy elements' by next to nothing, and Bi's in Bi₂Se₃ by over half.", "The remaining notes are on the crystal's structure and ground state.", "The gap in r²SCAN+rVV10 is typically 20 to 30% too narrow, by our tests.", "With spin–orbit coupling a gap in r²SCAN+rVV10 is usually too narrow, so it needn't be nearer the real one than the gap without."], "structure": {"cell": {"a": 5.89, "c": 28.599}, "sites": [["K", "3a", 0, 0, 0], ["K", "6c", 0, 0, 0.1334], ["K", "6c", 0, 0, 0.2833], ["Au", "3b", 0, 0, 0.5], ["Sb", "6c", 0, 0, 0.4077]], "relaxed_in": "r²SCAN+rVV10", "starting_structure": "a calculated one, made by putting other elements into a structure from the Materials Project or the Crystallography Open Database and relaxing it with the learned potential PET-OMat"}, "values": {"sites": {"K1": {"Vzz_1e21_V_per_m2": 0.069, "asymmetry": 0.0, "isotope": "39K", "quadrupole_coupling_size_MHz": 0.1, "highest_NQR_line_MHz": 0.05}, "K2": {"Vzz_1e21_V_per_m2": 2.09, "asymmetry": 0.0, "isotope": "39K", "quadrupole_coupling_size_MHz": 3.05, "highest_NQR_line_MHz": 1.52}, "K3": {"Vzz_1e21_V_per_m2": 1.66, "asymmetry": 0.0, "isotope": "39K", "quadrupole_coupling_size_MHz": 2.41, "highest_NQR_line_MHz": 1.21}, "Au": {"Vzz_1e21_V_per_m2": -51.3, "asymmetry": 0.0, "Vzz_axis": "along c (towards a neighbouring Sb)", "isotope": "197Au", "quadrupole_coupling_size_MHz": 679, "highest_NQR_line_MHz": 339}, "Sb": {"Vzz_1e21_V_per_m2": 11.9, "asymmetry": 0.0, "isotope": "121Sb", "quadrupole_coupling_size_MHz": 156, "highest_NQR_line_MHz": 46.8}}}, "ground_state": {"method": "r²SCAN+rVV10", "program": "dft", "energy_above_hull_meV_per_atom": 0, "magnetic_order": "none"}, "notes_on_the_results": {"notes": ["By Löwdin's projections in the DFT code, Au's d orbitals hold 9.79 electrons, and dxy + dx²−y² − (dxz + dyz)/2 − dz² is +0.15, with z along the axis of Vzz. These counts move charge from anions to cations, so they compare only between sites with like neighbours, and to about 0.03 electron. A positive imbalance makes Vzz more positive, but uneven p orbitals, which aren't counted, often outweigh it.", "The gradient at Au is less sure than the known error says. Those of linear gold(I) were 11 to 38% too small, and those of square-planar gold(III) up to 1.9 mm/s off, most of all where the measured one is near zero.", "The remaining notes are on the crystal's structure and ground state.", "An estimate puts this formula's other structure higher. It rests on a stored DFT result in the DFT code's r²SCAN, shifted by a fit to the scale of the DFT code's r²SCAN+rVV10. Only the shift depends on a structure that a learned potential relaxed."]}, "run_times": {"this_property": ["r²SCAN+rVV10 single point with electric field gradients (8 atoms, 196 k-points): 16 s on 4 vCPUs (Intel Xeon).", "r²SCAN+rVV10 single point (8 atoms, 196 k-points): 32 s on 4 vCPUs (Intel Xeon).", "Together these used 3.2 vCPU-minutes."]}}